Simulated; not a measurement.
{"material": "amorphous Zr₉₁La₉ oxide", "nominal_atomic_percent": {"La": 3.05, "O": 66.16, "Zr": 30.8}, "how_its_cells_were_made": "The learned potential PET-MAD-S 1.6 cooled 6 melts of about 100 atoms (starting temperature 3700 to 4300 K) at 82 to 250 K/ps, with its pressure corrected to DFT's, to 45% of their starting temperature, and then to 300 K in a few ps. VASP, in r²SCAN+rVV10 without spin, then relaxed each glass's atoms and volume at 0 K. Springs kept the hot anions from pairing. So fast a quench leaves more disorder than a real glass has, and the composition may really crystallise or unmix.", "cell": "Number 3 of 6. One cell's values scatter about the glass's.", "atoms_in_the_cell": {"La": 4, "O": 66, "Zr": 30}, "structure": {"method": "A learned potential's quench, last relaxed in r²SCAN+rVV10 by our DFT code.", "cubic_cell_side_angstrom": 10.824, "positions_angstrom": {"La": [[1.78, 6.49, 9.72], [7.86, 8.12, 5.02], [8.77, 0.76, 6.46], [5.77, 2.86, 3.86]], "O": [[0.96, 5.04, 6.35], [7.98, 1.37, 3.93], [0.3, 8.7, 1.66], [10.26, 7.72, 9.89], [4.97, 6.28, 7.35], [1.65, 7.85, 7.37], [7.23, 0.93, 8.27], [1.86, 9.45, 9.47], [7.7, 3.51, 7.14], [1.46, 2.54, 7.06], [4.23, 8.51, 3.16], [3.18, 0.14, 0.23], [8.25, 4.06, 3.55], [1.85, 10.28, 2.67], [6.61, 9.71, 3.21], [2.78, 1.79, 5.0], [5.34, 10.02, 8.81], [5.32, 8.09, 5.45], [9.97, 3.23, 1.81], [1.06, 8.65, 4.46], [5.43, 2.68, 8.58], [0.3, 10.79, 7.12], [6.53, 6.91, 3.34], [9.75, 3.09, 5.67], [8.81, 9.6, 8.33], [3.71, 6.18, 2.49], [6.61, 4.89, 8.98], [3.95, 4.44, 4.54], [3.59, 4.07, 7.22], [3.93, 5.24, 10.05], [3.54, 2.82, 2.3], [5.86, 4.52, 1.84], [3.6, 10.06, 6.16], [9.31, 9.88, 5.1], [6.34, 10.63, 5.87], [1.43, 4.07, 9.18], [5.42, 2.37, 6.06], [3.33, 1.13, 8.07], [7.89, 9.22, 0.69], [2.57, 8.27, 0.74], [7.07, 7.86, 9.18], [5.63, 10.25, 0.66], [8.98, 8.48, 2.92], [9.79, 5.85, 1.59], [10.56, 10.76, 10.17], [8.21, 3.57, 0.04], [10.06, 7.86, 6.99], [2.97, 6.88, 5.31], [1.17, 6.32, 3.47], [7.53, 6.65, 0.89], [1.08, 3.39, 3.7], [9.61, 0.53, 2.08], [4.24, 0.6, 3.15], [4.01, 2.76, 10.74], [3.77, 7.74, 8.91], [1.04, 1.47, 1.12], [6.33, 4.9, 5.17], [1.85, 5.09, 0.91], [9.65, 6.23, 4.9], [6.41, 1.82, 1.77], [9.66, 2.39, 8.94], [9.77, 5.32, 8.44], [0.31, 0.92, 4.24], [8.03, 0.89, 10.74], [7.76, 6.36, 6.74], [5.08, 7.66, 0.26]], "Zr": [[8.76, 7.04, 8.29], [4.59, 1.25, 1.15], [4.01, 9.27, 10.29], [7.92, 4.75, 1.59], [10.77, 3.73, 7.83], [6.28, 8.13, 1.77], [9.4, 7.77, 1.04], [2.05, 0.67, 6.53], [5.66, 4.31, 7.05], [7.6, 0.23, 1.98], [7.3, 10.01, 9.58], [4.95, 9.97, 4.46], [2.34, 3.81, 5.49], [2.09, 1.45, 3.06], [5.34, 0.83, 7.39], [3.93, 4.57, 1.18], [8.44, 4.78, 5.51], [9.92, 1.73, 0.18], [7.49, 2.93, 9.1], [1.29, 10.23, 0.54], [2.32, 7.94, 2.73], [10.54, 9.82, 3.51], [9.71, 2.34, 3.65], [0.56, 4.84, 2.32], [0.11, 9.28, 8.42], [3.21, 3.04, 8.89], [5.49, 6.51, 9.35], [0.66, 6.98, 5.62], [3.71, 7.95, 6.84], [4.76, 6.33, 4.24]]}}, "density": {"method": "The volume that VASP's r²SCAN+rVV10 gave after the learned potential's quench.", "known_error": "It was 4% from the measured density (root mean square) in 45 oxide glasses and dense films.", "g_per_cm3": 5.69}, "thermal_conductivity": {"method": "Calculated by the harmonic theory of Allen and Feldman, in r²SCAN+rVV10 without spin, by our plane-wave PAW DFT code. That relaxed the cell's atoms again at its volume, to 0.003 eV/Å, and found its force constants by perturbation theory, at 500 eV and Γ. They were interpolated to 4×4×4 wavevectors, with the long-ranged forces of the Born charges. A mode's diffusivity sums its couplings to the others by the heat flux, and we gave that sum's delta function a Gaussian's standard deviation of 1.1 meV, which is four spacings of the lower half of the modes. The modes have Bose–Einstein statistics, and the structure is frozen at every temperature. Anharmonicity, the long free paths of sound waves, any electrons' heat and a film's interfaces are left out.", "known_error": "It usually reads low, and it failed its check on films. For about 55 bulk oxide glasses at room temperature, it gave a median 0.8 of the measured value, and 0.65 to 1.1 for eight in ten. About a quarter of those were measured as diffusivities, which we multiplied by our own heat capacities. For 19 oxide and nitride films the median was 0.8 too, but that range was 0.5 to 1.6, and it predicted the changes between one laboratory's films no better than assuming none. In–Zn and In–Ga–Zn oxides read 0.45 to 0.75, and no oxide of Hf or Zr could be checked. Other temperatures are nearly unchecked, and the cold values can be much lower still, as Si₃N₄'s was at 100 K.", "at_300_k_w_per_m_k": 1.02, "along_x_y_and_z_at_300_k_w_per_m_k": [1.05, 1.03, 0.966], "by_temperature_w_per_m_k": {"100 K": 0.494, "150 K": 0.701, "200 K": 0.847, "250 K": 0.947, "300 K": 1.02, "400 K": 1.1, "500 K": 1.14, "600 K": 1.17}}, "dielectric_response": {"method": "Perturbation theory in r²SCAN+rVV10 by our DFT code, on a shifted 2×2×2 mesh, with the ions' part from the harmonic modes at Γ. One soft mode can dominate that part in a cell.", "known_error": "These weren't themselves checked against measurements. In 356 oxide cells both constants were a median 2% above those of a method in VASP, whose static constant erred by about 25% against measured oxides. That one was 1.6 to 1.8 times too high for five of nine films with much La or Zr, and only 0.4 to 0.6 of the four highest measured constants, those of Nb₂O₅, SrTa₂O₆, LaLuO₃ and a bismuth borate.", "electronic_dielectric_constant": 4.75, "static_dielectric_constant": 25.0, "mean_born_charges_e": {"La": 4.32, "O": -2.61, "Zr": 5.17}}, "notes_on_the_results": {"remarks": ["2 of the 6 melts showed Bragg peaks at first, and ended amorphous only when cooled again, faster."]}, "run_times": ["r²SCAN+rVV10 relaxation, perturbation theory with a field and Allen–Feldman sums in our DFT code (100 atoms): 531 s on 16 vCPUs (AMD EPYC)."]}